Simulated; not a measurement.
{"formula": "PdAg2S", "space_group": "Cmcm", "property": "Seebeck coefficient against doping and temperature", "of": {"carriers": "holes"}, "method": {"name": "Boltzmann equation at a constant relaxation time, on r²SCAN's bands with spin–orbit coupling", "program": "The DFT code and BoltzTraP2 26.3.1", "known_error": "In our tests on six undoped semimetals at 300 K, it had the wrong sign in four, and missed the measured coefficients by 9 to 177 μV/K. In later tests with the DFT code on ScAs and WSi₂, whose bands overlap by over 1 eV, it had the right signs, and missed their small coefficients by up to 7 μV/K. Our only test on a doped crystal whose bands overlap by over 0.1 eV in r²SCAN was Cu₃SbSe₄, which is really a semiconductor, and there it missed measured coefficients by up to 340 μV/K."}, "notes": ["BoltzTraP2 interpolated the bands from 806 k-points that symmetry leaves distinct, and misses further points near the edges by about 2 meV.", "Each mass is that of one parabolic band with as many holes and the same conductivity or Seebeck coefficient. Those are of the holes alone, and count the undoped crystal's own among them.", "The values without an axis are for grains of all orientations side by side.", "While one sign of carrier conducts, the coefficient depends on how the relaxation time changes with energy, and not on its length. The second set of values has scattering in proportion to the density of states, which in doped crystals missed measurements by more, nearly always falling short, and sometimes had the wrong sign. Among undoped semimetals it had the measured sign in CoSi, NbP, NbAs, TaAs and ScAs, but on r²SCAN's bands not in Fe₂VAl.", "Doping only moves the Fermi level in the static crystal's bands, which is crude at 10²¹ per cm³. Phonon drag and polarons are left out, and whether the crystal can be so doped or so heated isn't calculated.", "The remaining notes are on the crystal's structure and ground state.", "r²SCAN puts Cu's and Ag's filled d levels too high, so such a compound's gap is typically 0.6 to 1.1 eV too narrow, and can close."], "caution": "Some of these results are doubtful; see the notes after them.", "structure": {"cell": {"a": 8.034, "b": 5.817, "c": 5.949}, "sites": [["Pd", "4a", 0, 0, 0], ["Ag", "8g", 0.1917, 0.3285, 0.25], ["S", "4c", 0, 0.6951, 0.25]], "relaxed_in": "r²SCAN", "starting_structure": "a calculated one from the Open Quantum Materials Database"}, "values": {"net_doping_per_cm3": [1e+18, 1e+19, 1e+20, 1e+21], "seebeck_coefficient_microvolt_per_K": {"300 K": [-1, -1, -1, -1], "600 K": [-3, -3, -3, 1], "900 K": [-7, -7, -6, 5]}, "seebeck_coefficient_with_scattering_by_density_of_states_microvolt_per_K": {"300 K": [6, 6, 6, 3], "600 K": [9, 9, 9, 2], "900 K": [7, 7, 7, -3]}, "seebeck_coefficient_by_axis_microvolt_per_K": {"a": {"300 K": [-4, -5, -6, -41], "600 K": [-15, -15, -17, -41], "900 K": [-34, -34, -33, -6]}, "b": {"300 K": [-2, -2, -1, 5], "600 K": [-6, -6, -4, 8], "900 K": [-11, -11, -8, 11]}, "c": {"300 K": [0, 0, 0, 0], "600 K": [-1, -1, -1, 2], "900 K": [-2, -2, -2, 4]}}, "conductivity_over_relaxation_time_1e18_per_ohm_m_s": {"300 K": [94, 94, 94, 91], "600 K": [94, 94, 94, 92], "900 K": [95, 95, 95, 94]}, "conductivity_over_relaxation_time_by_axis_1e18_per_ohm_m_s": {"a": {"300 K": [27, 27, 26, 16], "600 K": [26, 26, 25, 17], "900 K": [25, 25, 25, 19]}, "b": {"300 K": [60, 60, 59, 63], "600 K": [61, 61, 61, 63], "900 K": [64, 63, 63, 65]}, "c": {"300 K": [200, 200, 200, 190], "600 K": [200, 200, 200, 200], "900 K": [200, 200, 200, 200]}}, "undoped_seebeck_coefficient_microvolt_per_K": {"300 K": -1, "600 K": -3, "900 K": -7}, "undoped_seebeck_coefficient_with_scattering_by_density_of_states_microvolt_per_K": {"300 K": 6, "600 K": 9, "900 K": 7}, "undoped_seebeck_coefficient_by_axis_microvolt_per_K": {"a": {"300 K": -4, "600 K": -14, "900 K": -34}, "b": {"300 K": -2, "600 K": -6, "900 K": -11}, "c": {"300 K": 0, "600 K": -1, "900 K": -2}}, "undoped_conductivity_over_relaxation_time_1e18_per_ohm_m_s": {"300 K": 94, "600 K": 94, "900 K": 95}, "undoped_conductivity_over_relaxation_time_by_axis_1e18_per_ohm_m_s": {"a": {"300 K": 27, "600 K": 26, "900 K": 25}, "b": {"300 K": 60, "600 K": 61, "900 K": 64}, "c": {"300 K": 200, "600 K": 200, "900 K": 200}}, "undoped_carriers_of_each_sign_per_cm3": {"300 K": 5.2e+20, "600 K": 5.4e+20, "900 K": 5.9e+20}, "fermi_level_below_the_valence_band_top_eV": {"300 K": [0.26, 0.26, 0.27, 0.44], "600 K": [0.26, 0.26, 0.28, 0.44], "900 K": [0.26, 0.27, 0.28, 0.44]}, "conductivity_mass_in_electron_masses": {"300 K": [0.32, 0.32, 0.33, 0.42], "600 K": [0.34, 0.34, 0.35, 0.44], "900 K": [0.36, 0.36, 0.37, 0.46]}, "seebeck_mass_in_electron_masses": {"300 K": [0.62, 0.62, 0.6, 0.47], "600 K": [0.63, 0.63, 0.62, 0.51], "900 K": [0.63, 0.63, 0.62, 0.57]}, "highest_power_factor_over_relaxation_time_1e10_W_per_m_K2_s": {"600 K": 0.0026, "900 K": 0.2}, "doping_at_that_power_factor_per_cm3": {"600 K": 1e+21, "900 K": 1e+21}, "seebeck_coefficient_at_that_power_factor_microvolt_per_K": {"600 K": 1, "900 K": 5}, "overlap_of_these_bands_eV": 0.6}, "ground_state": {"method": "r²SCAN", "program": "dft", "energy_above_hull_meV_per_atom": 38, "magnetic_order": "none"}, "notes_on_the_results": {"notes": ["The undoped crystal's own electrons and holes change the coefficient by 10 μV/K or more up to 10²¹ per cm³ at 300 K, up to 10²¹ at 600 K and up to 10²¹ at 900 K, and the second set's often at heavier doping and lower temperature too. Those values, of which some even have their sign reversed, hang on the overlap, and on giving electrons and holes the same relaxation time. r²SCAN can close a real gap. HSE06 gives these bands no gap.", "The bands have an overlap of 0.60 eV, against an overlap of 0.61 eV without spin–orbit coupling. A narrow gap or an overlap can change much with the method, and these results with it.", "Within 0.3 eV of their top, the valence bands have maxima at a point near k = (0.01, 0.61, 0) (2 valleys). Here k is in the reciprocal axes of the conventional cell. Valleys with a barrier of under 15 meV between them count as one.", "If the real crystal has a gap, even HSE06 may leave it too narrow or closed, since the structure was relaxed without one, which can move the bonds that set it.", "The undoped values hang on the overlap, and the coefficient above all on the assumption that electrons and holes have the same relaxation time. At 300, 600 and 900 K the two sets disagree even in its sign, so the bands alone don't settle it.", "The highest power factor is sought among the dopings of 10¹⁷ to 10²¹ per cm³ that give the coefficient the carriers' own sign, and leave the Fermi level within 0.5 eV of the overlap. At 600 and 900 K it is still rising at one of those limits. At 300 K there is no such doping. At 600 and 900 K its coefficient is under 100 μV/K in size, so the carriers' own conduction of heat would leave a poor thermoelectric."]}, "run_times": {"this_property": ["r²SCAN+SOC single point with band energies, 4 runs (8 atoms, 392 k-points): from 28 s (bands at 60 k-points) to 60 s (bands at 261 k-points) on 16 vCPUs (AMD EPYC), summing to 2.8 min.", "BoltzTraP2, band interpolation and Boltzmann transport (8 atoms, 7 bands, 806 irreducible k-points): 37 s on 4 vCPUs (AMD EPYC).", "BoltzTraP2, band interpolation and search for valleys (8 atoms, 7 bands, 806 irreducible k-points): 32 s on 4 vCPUs (AMD EPYC).", "Together these used 50 vCPU-minutes."]}}